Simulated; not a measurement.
{"formula": "Cs3AcPu2S6", "space_group": "C2/m", "property": "Bader charges", "method": {"name": "r²SCAN+rVV10, with Bader's analysis of the density", "program": "our DFT code", "known_error": "In our tests on over 100 crystals, our DFT code's and VASP's mean charges of an element differed by 0.01 e in the median, and by about 0.3 e at most, in perchlorates, where our DFT code's match a calculation with all the electrons."}, "notes": ["A Bader charge is not an oxidation state: in a salt it's usually smaller, and in an alloy it also counts how the atoms share the space.", "Our own script averages the atoms' charges, and gives any maximum of the density on a bond between two like atoms of a non-metal or metalloid to those atoms.", "The values leave out spin–orbit coupling.", "The remaining notes are on the crystal's structure and ground state.", "A partly filled 5f shell has several states in r²SCAN, and a calculation can end in one that is up to 0.1 eV per atom above the lowest, with another gap and another ranking of the magnetic orders.", "r²SCAN puts the filled 5f levels of plutonium too high and the empty ones too low, so the real gap may be much wider than r²SCAN's.", "r²SCAN+rVV10 can choose the wrong magnetic order, or give one to a crystal that really has none."], "caution": "The crystal's structure or ground state is in some doubt; see the notes after the results.", "values": {"mean_charges_e": {"Cs": 0.78, "Ac": 2.05, "Pu": 1.84, "S": -1.35}, "mean_basin_volumes_Å3": {"Cs": 37.3, "Ac": 25.0, "Pu": 21.2, "S": 33.4}}, "structure": {"cell": {"a": 7.397, "b": 12.811, "c": 8.389, "beta": 107.14}, "sites": [["Cs", "2a", 0, 0, 0], ["Cs", "4g", 0, 0.3359, 0], ["Ac", "2d", 0, 0.5, 0.5], ["Pu", "4h", 0, 0.1669, 0.5], ["S", "4i", 0.2139, 0, 0.6866], ["S", "8j", 0.2369, 0.3258, 0.6878]], "relaxed_in": "r²SCAN+rVV10", "starting_structure": "a calculated one from the Alexandria database"}, "ground_state": {"method": "r²SCAN+rVV10", "program": "our DFT code", "energy_above_hull_meV_per_atom": 10, "magnetic_order": "antiferromagnetic"}, "notes_on_the_results": {"notes": ["The remaining notes are on the crystal's structure and ground state.", "The ground state's moments on plutonium are the spins alone, without the orbital moments that spin–orbit coupling brings. The real moments on plutonium, and their order, may be quite different, or they may vanish.", "In its magnetic order, a distortion shifts atoms by up to 0.02 Å, which is averaged out in the structure that is given."]}, "run_times": {"this_property": ["Our DFT code, r²SCAN+rVV10 single point with Bader charges, with its SCF unconverged (48 atoms, 40 k-points, spin-polarised): 40 min on 16 vCPUs (Intel Xeon).", "Our DFT code, r²SCAN+rVV10 single point with Bader charges (48 atoms, 40 k-points, spin-polarised): 79 min on 32 vCPUs (Intel Xeon).", "Together these used 53 vCPU-hours."]}}